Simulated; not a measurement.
{"formula": "Ba2AuZn3In4", "space_group": "P-4m2", "property": "Bader charges", "method": {"name": "r²SCAN, with Bader's analysis of the density", "program": "our DFT code", "known_error": "In our tests on over 100 crystals, our DFT code's and VASP's mean charges of an element differed by 0.01 e in the median, and by about 0.3 e at most, in perchlorates, where our DFT code's match a calculation with all the electrons."}, "notes": ["Sites are numbered by element in the order of the structure's list, and are given only where an element's atoms differ by 0.05 e or more.", "A Bader charge is not an oxidation state: in a salt it's usually smaller, and in an alloy it also counts how the atoms share the space.", "Our own script averages the atoms' charges, and gives any maximum of the density on a bond between two like atoms of a non-metal or metalloid to those atoms.", "Electrons between the atoms, as in an electride, count as an atom's unless the density has a maximum there.", "The values leave out spin–orbit coupling."], "values": {"mean_charges_e": {"Ba": 1.25, "Au": -1.0, "Zn": -0.32, "In": -0.14}, "charges_of_unlike_sites_e": {"Zn1": -0.18, "Zn2": -0.39, "In1": -0.21, "In2": -0.22, "In3": -0.06}, "mean_basin_volumes_Å3": {"Ba": 27.9, "Au": 28.4, "Zn": 21.8, "In": 27.0}}, "structure": {"cell": {"a": 4.767, "c": 11.345}, "sites": [["Ba", "2g", 0, 0.5, 0.2431], ["Au", "1a", 0, 0, 0], ["Zn", "1b", 0.5, 0.5, 0], ["Zn", "2g", 0, 0.5, 0.6341], ["In", "1c", 0.5, 0.5, 0.5], ["In", "1d", 0, 0, 0.5], ["In", "2g", 0, 0.5, 0.8756]], "relaxed_in": "r²SCAN", "starting_structure": "a calculated one from the Alexandria database"}, "ground_state": {"method": "r²SCAN", "program": "our DFT code", "energy_above_hull_meV_per_atom": 62, "magnetic_order": "none"}, "run_times": {"this_property": ["Our DFT code, r²SCAN single point with Bader charges (10 atoms, 384 k-points): 39 s on 4 vCPUs (AMD EPYC)."]}}